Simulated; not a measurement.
{"formula": "UPtGe", "space_group": "Imm2", "property": "surface energy and work function", "of": {"face": "(0 1 1)", "terminations": ["Ge, with U at 0.79 Å beneath it as cut", "Pt, with U at 0.76 Å beneath it as cut"]}, "method": {"name": "r²SCAN on a slab", "program": "dft", "known_error": "In our r²SCAN tests on four faces of Fe and Ni, work functions were 0.25 to 1.0 eV too low, and Fe's mean surface energy matched measurement; other magnets' are untested."}, "notes": ["The slab was started in the crystal's magnetic order, and no other was tried at the face.", "Its f electrons can settle in other orbitals than the crystal's, which isn't checked directly. In our tests that moved a metal's surface energy by about 0.1 J/m², and made an oxide's far too high.", "The surface stress is rough: in our test on one face of a metal, it went from 0.8 to 1.9 N/m with the mesh and the thickness.", "The moments are sizes, for each element's outermost atoms, however deep those lie. Each is within a sphere whose radius is about 0.4 of its atom's shortest bond, so a change in that bond at the face changes the value by that alone.", "The cut breaks 13.1 U–Ge (3.04 to 3.19 Å), 13.1 U–Pt (3.06 to 3.14 Å), 4.4 Pt–Ge (2.55 Å), 4.4 Pt–Pt (3.11 Å) and 4.4 U–U (3.65 Å) bonds per nm², for the two new faces together.", "The slab's two sides differ, so its energy and stress are their means, and any pair of numbers is in the order of the terminations.", "The slab is bare and stoichiometric. A learned potential (PET-OMat) chose its cut and starting positions, from which r²SCAN relaxed it, with its middle held. A reconstruction may have been missed, and no other thickness was tried.", "The values leave out spin–orbit coupling.", "The remaining notes are on the crystal's structure and ground state.", "A partly filled 5f shell has several states in r²SCAN, and a calculation can end in one that is up to 0.1 eV per atom above the lowest, with another gap and another ranking of the magnetic orders. In our tests, r²SCAN's volumes for metals with moments on uranium ran from 4% too small to 7% too large.", "DFT can miss strong correlation in the 5f bands of uranium, so the real states at the Fermi level may be quite different.", "r²SCAN can give a metal moments that are too large, or that the real one lacks, and can choose the wrong order."], "caution": "Some of these results are doubtful; see the notes after them.", "structure": {"cell": {"a": 4.375, "b": 7.252, "c": 7.582}, "sites": [["U", "2a", 0, 0, 0], ["U", "2b", 0, 0.5, 0.0559], ["Pt", "4d", 0, 0.2144, 0.3599], ["Ge", "4d", 0, 0.2848, 0.6892]], "relaxed_in": "r²SCAN", "starting_structure": "a measured one from the Crystallography Open Database", "slab": {"atoms": 24, "thickness_A": 10.5, "surface_cell": {"a": 5.68, "b": 8.41, "gamma": 73.9}}}, "values": {"mean_surface_energy_J_per_m2": 1.3, "work_function_eV": [4.11, 3.67], "mean_tensile_surface_stress_averaged_over_directions_N_per_m": 1.1, "outer_atoms_move_out_from_slab_middle_A": [{"Ge": -0.14}, {"Pt": -0.42}], "moment_within_spheres_of_topmost_atoms_μB": [{"U": 2.48}, {"U": 2.47}], "their_moment_within_spheres_in_the_crystal_μB": [{"U": 2.26}, {"U": 2.34}]}, "ground_state": {"method": "r²SCAN", "program": "dft", "energy_above_hull_meV_per_atom": 0, "magnetic_order": "antiferromagnetic"}, "notes_on_the_results": {"notes": ["Those differ slightly, which adds to the error of any difference between the runs, and can by itself fail a check.", "Another cut of this face gives 1.24 J/m², as the mean of its two sides.", "The remaining notes are on the crystal's structure and ground state.", "The ground state's moments on uranium are the spins alone, without the orbital moments that spin–orbit coupling brings. The real moments on uranium, and their order, may be quite different, and in many such metals they vanish."]}, "run_times": {"this_property": ["The learned potential PET-OMat, first guess at the structure, which DFT may not use (12 atoms): 9 s on 4 vCPUs (AMD EPYC).", "The learned potential PET-OMat, screening and relaxations of candidate slabs, 3 runs (at most 96 atoms): from 49 s (1 face) to 3.2 min (12 faces) on 16 vCPUs (AMD EPYC), summing to 5.0 min.", "r²SCAN relaxation in a fixed cell, 2 runs (24 atoms, 35 k-points, spin-polarised, cell with vacuum): 3.9 min (5 steps) and 7.1 min (7 steps) on 16 vCPUs (Intel Xeon).", "r²SCAN single point, 6 runs (spin-polarised): from 1.8 min (12 atoms, 900 k-points) to 10 min (24 atoms, 70 k-points, cell with vacuum) on 16 vCPUs (Intel Xeon), summing to 32 min.", "r²SCAN relaxation in a fixed cell, 3 runs (spin-polarised, cell with vacuum): from 37 min (36 atoms, 25 k-points, 5 steps) to 4.6 h (48 atoms, 25 k-points, 11 steps) on 16 vCPUs (Intel Xeon), summing to 6.2 h.", "r²SCAN relaxation in a fixed cell (36 atoms, 25 k-points, spin-polarised, cell with vacuum, 5 steps): 99 min on 32 vCPUs (Intel Xeon).", "r²SCAN single point (36 atoms, 56 k-points, spin-polarised, cell with vacuum): 48 min on 16 vCPUs (Intel Xeon).", "r²SCAN single point, 3 runs (spin-polarised, cell with vacuum): from 66 min (24 atoms, 100 k-points) to 2.5 h (36 atoms, 56 k-points) on 32 vCPUs (Intel Xeon), summing to 5.0 h.", "r²SCAN relaxation in a fixed cell, with its SCF unconverged (36 atoms, 25 k-points, spin-polarised, cell with vacuum): 27 min on 16 vCPUs (Intel Xeon).", "r²SCAN single point, with its SCF unconverged, 2 runs (spin-polarised, cell with vacuum): 41 min (24 atoms, 100 k-points) and 65 min (36 atoms, 56 k-points) on 16 vCPUs (Intel Xeon).", "Together these used 374 vCPU-hours.", "These runs were for 6 cuts of its faces together."]}}